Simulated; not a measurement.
{"formula": "Rh2VSn", "space_group": "I4/mmm", "property": "relaxed structure and ground state", "method": {"name": "r²SCAN+D3", "program": "dft", "in_general": "The crystal is relaxed with density functional theory in a plane-wave PAW code, using r²SCAN+D3, with spin. That is r²SCAN, a meta-GGA functional, with the D3(BJ) correction for dispersion forces. DFT starts from a learned potential's guess (PET-MAD or PET-OMat) where that lies near the starting structure, and from the starting structure too where the guess goes far. A few collinear magnetic orders are tried wherever a moment survives, and the relaxation keeps the starting symmetry unless such an order lowers it. All this is at 0 K, for perfectly ordered crystals, without zero-point energy, spin–orbit coupling or a Hubbard U. D3 adds an attraction between pairs of atoms, whose strength goes by their elements and their numbers of neighbours. It is used with Becke–Johnson damping and without its three-body term. D4 has one, but its pair terms differ too, since they depend on charges and have other fitted numbers. In the binding between layers, chains or molecules, that difference outweighed the triples in about half of 38 crystals that we compared. For some elements the pairs' strength can change abruptly with the number of neighbours, which put steps of up to 75 meV per atom in the energies of their measured crystals as we scaled the cells. Such steps turned up with Cr, Mn, Fe, Co, Ni, Ge, Mo, Tc, Ru, Pd, In, Sn, W, Re, Tl and Pb, though seldom with some of them.", "caveats": ["Grey tin, the reference for Sn, really lies about 0.02 eV per atom below white tin, the metal (Mehl et al., arXiv:2010.07168), and r²SCAN makes that 0.13. So a metal's formation energy can be about 0.1 eV too high for each Sn atom, as our fit to measured intermetallics also finds, with a wide scatter. That changes its energy above competing phases only as far as elemental Sn is one of those competing phases.", "In our tests, without D3, r²SCAN made most magnetic metals' net moments too large, a few by over half. A weak moment can be several times too large, and even a large one may not be real."]}, "notes": ["Grey tin, the reference for Sn, really lies about 0.02 eV per atom below white tin, the metal (Mehl et al., arXiv:2010.07168), and r²SCAN makes that 0.13. So a metal's formation energy can be about 0.1 eV too high for each Sn atom, as our fit to measured intermetallics also finds, with a wide scatter. That changes its energy above competing phases only as far as elemental Sn is one of those competing phases.", "In our tests, without D3, r²SCAN made most magnetic metals' net moments too large, a few by over half. A weak moment can be several times too large, and even a large one may not be real.", "The dispersion term of r²SCAN+D3 can change abruptly with an atom's number of neighbours. As we scaled measured crystals' cells, this put steps of up to 6 meV per atom in the energies of some with Sn. We didn't check this crystal or its elements' references for such a step. One could make its cell and energy wrong."], "values": {"volume_Å3_per_atom": 14.99, "density_g_per_cm3": 10.4, "formation_energy_eV_per_atom": -0.509, "band_gap_eV": 0.0, "magnetic_order": "antiferromagnetic", "net_spin_moment_μB_per_formula_unit": 0.0, "largest_atomic_spin_moment_μB": 1.75}, "structure": {"cell": {"a": 4.092, "c": 7.162}, "sites": [["Rh", "4d", 0, 0.5, 0.25], ["V", "2a", 0, 0, 0], ["Sn", "2b", 0, 0, 0.5]], "relaxed_in": "r²SCAN+D3", "starting_structure": "a measured one from the Crystallography Open Database", "before_relaxation": {"space_group": "I4/mmm", "cell": {"a": 4.062, "c": 7.291}, "sites": [["Rh", "4d", 0, 0.5, 0.25], ["V", "2a", 0, 0, 0], ["Sn", "2b", 0, 0, 0.5]]}}, "measured": ["Measured at an unlisted temperature: a = 4.062 Å and c = 7.291 Å (Suits, Solid State Communications 18, 423, 1976; COD 1522974). The relaxed volume is 0.3% smaller."], "notes_on_the_results": {"notes": ["Relaxed Rh₂VSn: space group I4/mmm, 4 atoms in the primitive cell, 14.99 Å³ per atom, 10.40 g/cm³", "Neighbours: Rh has 4 V at 2.72 Å, 4 Sn at 2.72 Å and 4 Rh at 2.89 Å [cuboctahedron]. V has 8 Rh at 2.72 Å and 4 Sn at 2.89 Å [cuboctahedron]. Sn has 8 Rh at 2.72 Å and 4 V at 2.89 Å [cuboctahedron].", "Formation energy: −0.509 eV per atom, from fcc Rh (space group Fm-3m), bcc V (space group Im-3m) and grey Sn (space group Fd-3m).", "Magnetism: undecided, since the lowest states are too close to rank with confidence. One has a net moment of 1.8 μB per formula unit, and the results here are for another, which is antiferromagnetic, with no net moment. Spins are opposed in all of the V–V pairs at 4.09 Å and in half at 4.60 Å. The spins form (111) layers 1.3 Å apart, two up and two down. The moments within atomic spheres, whose radii are about 0.4 of each atom's shortest bond and so grow with it, are V ±1.75 μB.", "This is the lowest state found from nine collinear starts. On the structure relaxed from parallel spins, rougher runs with fewer k-points give the states these energies in meV per V, by the share of V–V pairs that are opposed: this order (all at 4.08 Å, half at 4.61 Å and all at 7.19 Å), −0.2; parallel, 0; none at 4.08 Å, all at 4.61 Å and none at 7.19 Å, +0.8; none at 4.08 Å, half at 4.61 Å and all at 7.19 Å, +1.0. With each relaxed and with the full k-points, this state lies 3.0 meV per V below parallel spins. The list leaves out further states, from +6.2 up.", "Band gap (r²SCAN+D3): none, so it is a metal. The density of states at the Fermi level, averaged over about 0.1 eV, is 0.39 per eV per atom."]}, "run_times": {"this_calculation": ["r²SCAN+D3 single point, 8 runs: from 6 s (4 atoms, 147 k-points, spin-polarised) to 22 s (16 atoms, 144 k-points, spin-polarised, light settings) on 4 vCPUs, summing to 1.8 min.", "r²SCAN+D3 single point, 4 runs (spin-polarised): from 8 s (16 atoms, 180 k-points, light settings) to 30 s (16 atoms, 864 k-points) on 16 vCPUs, summing to 77 s.", "r²SCAN+D3 relaxation (4 atoms, 600 k-points, spin-polarised, 5 steps): 22 s on 4 vCPUs (AMD EPYC).", "r²SCAN+D3 relaxation, 3 runs (spin-polarised): from 26 s (4 atoms, 3,456 k-points, 5 steps) to 67 s (16 atoms, 864 k-points, 6 steps) on 16 vCPUs, summing to 2.1 min.", "r²SCAN+D3 single point (8 atoms, 288 k-points, spin-polarised, light settings): 13 s on 4 vCPUs (AMD EPYC).", "r²SCAN+D3 single point with band energies (16 atoms, 864 k-points, bands at 99 k-points, spin-polarised): 31 s on 16 vCPUs (AMD EPYC).", "s-dftd3, D3 dispersion energies at several volumes (4 atoms): 2 s on 4 vCPUs (AMD EPYC).", "Together these used 72 vCPU-minutes."]}}